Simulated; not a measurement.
{"film": "Ir", "face": "Ir(211)", "precursor": "Ir(CH2CHCH2)3", "co_reactants": ["HCOOH"], "about": "A calculated cycle of thermal atomic layer deposition (ALD), in growth on one face of the film itself, so it says nothing of nucleation on another material. Its values are calculated, and use a measurement only where they say so. The precursor and the process may never have been tried, and volatility wasn't calculated. * marks an adsorbed species, (g) a gas and (s) a solid. Formulas show which atoms are joined, and no multiple bonds.", "caveat": "In rev-vdW-DF2's tests of this slab with Cl, CO and an adatom, a finer k-mesh than the energies' moved an energy of adsorption by up to 0.008 eV (0.4%), a wider cell (where the site was the same) by 0.009 eV (0.5%), and more held layers by 0.02 eV (1.2%), where the percentages are of those energies' mean size.", "series": ["Thermal ALD on Ir(211) with HCOOH, in which the metal's precursor changes", "Thermal ALD on Ir(211) from Ir(CH2CHCH2)3, in which the co-reactant changes", "Thermal ALD from Ir(CH2CHCH2)3 and HCOOH, in which the film or its face changes"], "conditions": "Ir(CH2CHCH2)3 at 10 Pa for 2 s, then HCOOH at 100 Pa for 10 s, each followed by 5 s in vacuum.", "method": {"slab": "The slab was cut from the crystal at rev-vdW-DF2's lattice (a = 3.859 Å), and is 8.5 Å thick, with its lowest 50% of atoms held. It has (111) terraces three atoms wide, between (100) steps.", "dft": "Plane-wave PAW DFT in our DFT code. Each adsorbed fragment and each step was calculated alone on a slab about 11 to 14 Å wide. Learned potentials proposed poses and paths, and rev-vdW-DF2 gave the structures and the adsorbates' harmonic vibrations. r²SCAN+rVV10, optB88-vdW and RPBE are single points on those. optB88-vdW is close kin to rev-vdW-DF2, so their agreement shows little. RPBE has no dispersion, and can leave a molecule unbound on those structures, which acts as a false barrier to its landing, so its kinetics means little for bulky precursors.", "network": "The steps were listed by rule: the loss of each ligand, the scissions of small fragments, chosen transfers of H and of ligands, and the ways to volatile products. A step outside that list may be faster. A metal complex or silane that any of our cycles doses is taken only in the pose in which it lands, even where a step makes it on the face. Some have a form that is lower by 0.2 to about 2 eV, so such a step can be far too slow. A larger ligand breaks down only by the one or two routes that a rough search with the learned potential PET-MAD found easiest, and takes H in one order. That choice matters: for one Ru precursor, adding other cycles' carbon fragments cut the growth 7 to 600 times, and the precursor's own deposition thousands of times.", "rates": "Harmonic transition-state theory, on the adsorbates' own modes less a saddle's lowest, with those under 50 cm⁻¹ raised to that, and ideal gases with their full entropy. There's no tunnelling, and equivalent paths count once. Diffusion and a molecule's landing in its adsorbed state are assumed to have no barrier. An atom joins or leaves a solid, with no barrier, as a bare adatom. On a flat face a lone one usually lies well above the solid, so the last ligand may leave more easily at a real step or island. A metal atom can also do so with one of the face's O, as at a kink, and in a further run with one halogen. Either can give etching, which may or may not be real. Where DFT's layers of a compound film's own elements, or of Al or Zn, gather into islands, atoms also pass straight between those and the solids, which can speed etching as well as growth, though a step's values are a lone adatom's. Other atoms first have to leave theirs.", "simulation": "Our own mean-field rate equations, with 15 sites a nm² and nothing fitted to measurements, ran from the clean face for up to 100 cycles. Residues can go on building up for thousands, so even a growth that isn't marked as still changing may later fall, or stop. By-products never return, one with a metal, Si or B but no C or H leaves no faster than its vapour pressure in that functional allows (where it isn't also a reactant, and the calculated solids and 100 Pa of O2 can make it up; RPBE's is often many powers of ten above the others', and can give false etching), and the face keeps its structure. In a cycle, residues stay on top and block the face, and a solid that their chemical potentials favour is only noted. The precursor was also run by itself, on the steps that all its cycles on this face share, and once more with its metal's carbides, nitrides, oxides and phosphides free to grow and one atomic layer of the film within reach. Any carbon of its own can also become graphite, with no barrier, in a third such run, and in no other. In those three its own O, and its N except on a nitride, are crowded as its other fragments are. No other solid has a surface of its own, so the model can miss the growth of an oxide that ends a real window. The cycles ended sooner only where they repeated exactly, or were very slow to integrate. Any others are marked as still changing if their deposit varied by over 5% plus 0.005 atoms a nm² in the last 30, unless they swing. A swing's mean can depend on the time steps. Bare foreign adatoms that are under 1e-20 a site name no solid, unless the face also holds islands of them, or bare carbon chains.", "crowding": "A fragment's binding weakens as in DFT's layers of it, or of one with the same two or more atoms other than H, and steeply beyond the densest, which a small cell can make too sharp for a large ligand. Any other, and NH3, is raised by the layer's spreading pressure times its van der Waals footprint, and if it's volatile by at most its binding. Any attraction in DFT's layers is left out, unless single atoms gather into islands. A gas with a calculated vapour pressure counts as volatile above 1e-4 Pa, a sharp switch that can itself start or stop the growth. Only this cycle's own layers lend their curves, so another cycle on this face may crowd the same fragment differently. A molecule that may lie on top of the layer takes almost no room, so one that evaporates slowly can pile up past a layer. A metal complex's saddle is raised as its reactants are, and any other by the mean of its two sides. There are no hydrogen bonds between unlike species, so NH3 and H2O are hindered too much. In 5678 of our rev-vdW-DF2 calculations of a fragment or a saddle in a layer of another, made after this rule was chosen, the mean rise was 0.52 eV, and 0.80 eV by this rule, whose mean error was 0.50 eV (77% of the rises' mean size). 40% of those layers were of O, CO, Cl or F, and 75% on pure metals. A full layer can jam, since a step's products need their whole size in it, which can give a false lack of growth. Growth can be very sensitive to those sizes: making one residue 7% smaller cut one cycle's a hundredfold, and giving fragments that differ only in H their own sizes, in place of one, moved some onsets by over 200 K, in several functionals alike. The model also assumes that H crowds only H, that bare metal atoms crowd only each other, that a co-reactant's own O, N, halogen, Si, B, Al or Zn species crowd only each other (but for O beside a halide or oxide precursor), and that all the rest crowd each other. In DFT's layers those groups do crowd each other. The assumption stands in for a real layer's defects and for reactions on top of it, so the groups' amounts can add up to more than a real face holds. One further run has a single group. Where a layer was calculated in two cells, and its lone fragment binds more strongly in the wider one than in the narrower, that gain is left out, as is any smaller repulsion."}, "checks_against_measurements": ["This model missed our pass mark against published processes (70% of each outcome right, and temperatures within 50 K, better than guessing their median and 75% in order). So did an earlier version, whose cases guided its changes. It ran at its own doses, on flat faces, and is fitted to no case, but wasn't built blind to any. Growth counted, self-limited or not, at any temperature that the paper tried, unless one foreign solid stayed favoured. The figures are rev-vdW-DF2's. Its new cases are too few for a pass. Of 6 processes that grew the metal, it grew it in 3, but all of those are just old cases with one more dose. In 6 that grew an oxide or a nitride, it grew no metal, but nothing else either. For 7 precursors, its temperatures of decomposition were a mean 219 K from the published ones (42% of the absolute temperature; +162 K with its sign), or 120 K (23%; +40 K) if their carbon can become graphite, against 85 K for guessing their median. Many of the published ones are only upper bounds, and one is disputed. On the old cases, which are no test of the changes, it grew the metal in 19 of the 24 that did (RPBE in 4, and rev-vdW-DF2 in 2 if every adsorbate crowds every other), and wrongly in 3 of the 11 that didn't. It was off by 78 K (16%; +58 K) in 18 lowest reported temperatures of growth, against 47 K for guessing, and by 267 K (50%; +255 K) in 8 of decomposition, or 126 K (24%; +37 K) with graphite, against 86 K. Temperatures outside 50 to 650 °C count as those ends, and without graphite 9 of the 15 precursors didn't decompose below 650 °C. Most of the processes that grew the metal burn the ligands of Ru, Rh or Ir, and none confirms the model's growth from a chloride, or of a silicide or an aluminide.", "Against the tabulated enthalpies of 26 whole reactions of 12 precursors (halides, carbonyls and RuO₄), for each molecule of precursor, the mean absolute error was 1.57 eV (47% of the mean size) in rev-vdW-DF2, 1.59 (47%) in r²SCAN+rVV10, 1.94 (57%) in optB88-vdW and 1.76 (52%) in RPBE. Every one was too far uphill in every method, so the methods' spread doesn't show this error. VASP repeated three of them in all but RPBE, and was a further 0.05 to 0.36 eV uphill (2% to 13% of the error). In rev-vdW-DF2, 93 differences between them of over 0.3 eV (5.1 on average) were 15% off, and 95% had the right sign. So rev-vdW-DF2 missed our pass mark (0.5 eV and 15%). For 3 that burn two precursors' ligands, the mean absolute error was 5.53 eV (8.9% of the mean size) in rev-vdW-DF2, 4.46 (7.1%) in r²SCAN+rVV10, 5.67 (9.1%) in optB88-vdW and 4.88 (7.8%) in RPBE. So rev-vdW-DF2 missed our pass mark (the same).", "Against 15 barriers of small molecules on Ru, Rh, Ir and NiAl, derived from measurements (three are those of functionals that match molecular beams, one of them RPBE), the mean absolute error was 0.41 eV (46% of the mean size) in rev-vdW-DF2, 0.50 (55%) in r²SCAN+rVV10, 0.35 (39%) in optB88-vdW and 0.16 (18%) in RPBE. On average rev-vdW-DF2 put the 7 from the gas 0.56 eV (77%) too low, the 5 splittings on the surface 0.29 eV (31%) too low and the 3 recombinations 0.28 eV (22%) too high. In rev-vdW-DF2, 29 differences between them of over 0.2 eV (0.87 on average) were 58% off, and 86% had the right sign. So rev-vdW-DF2 missed our pass mark (0.2 eV and 25%, with differences under 50% off and 85% right in sign). RPBE met it. Trends between faces are barely tested. No measured case had a halogen, a precursor or a large ligand, or was on Mo or a silicide.", "Against 9 binding energies of H, O and small molecules on Ru, Rh and Ir, derived from measurements, the mean absolute error was 0.33 eV (29% of the mean size) in rev-vdW-DF2, 0.49 (43%) in r²SCAN+rVV10, 0.33 (29%) in optB88-vdW and 0.29 (25%) in RPBE. In rev-vdW-DF2, all of them were too strong. RPBE's error is mostly that of NH₃ and two alkanes, which it binds too weakly or not at all. In rev-vdW-DF2, 7 differences between them of over 0.2 eV (0.61 on average) were 25% off, and 100% had the right sign. So rev-vdW-DF2 missed our pass mark (0.2 eV and 25%, with differences under 50% off and 85% right in sign). Trends between faces are barely tested. No measured case had a halogen, a precursor or a large ligand, or was on Mo or a compound."], "this_network": {"fragments": 55, "steps": {"with a saddle": 89, "with no saddle on their lowest proposed path": 1, "with an estimated top": 2}, "layers": 12}, "how_steps_are_given": "Each functional's list is the reaction energy and the barrier (electronic, in eV), and log10 of the rate constant per second at 200, 300 and 400 °C. All are for the bare face, and count from reactants that lie apart, so crowding changes them. A rate is the constant times each reactant's coverage, and a landing's is for one site at its dose's pressure. The bonds and the prefactor are rev-vdW-DF2's, and the prefactor goes with the electronic barrier at 300 °C. The lists of fastest steps rank only scissions, chosen transfers and desorption, and not additions or most other reverse steps, which may be faster.", "cycle": {"simulation": "rev-vdW-DF2's at 50 °C", "outcome": "unlimited growth, with solid C favoured", "its last cycle's balance for each Ir atom, to two figures, without traces but with side reactions, which an endless supply of gas can make huge": "Ir(CH2CHCH2)3(g) → Ir(s) + 0.27 CH3CHCH2(g) + 2.7 CH2CCH2(g) + 1.2 H2(g)", "doubt": "For its gases to leave at 50 °C, the model's crowding has to weaken their binding: CH2CCH2's by at least 1.7 eV. On a real face they may stay, or react in another way.", "route": "One closed route along that cycle's net flows, for one unit of Ir. Others run beside it, so its net reaction needn't be the balance. On balance this route takes up no HCOOH.", "net": {"reaction": "Ir(CH2CHCH2)3(g) → Ir(s) + 3 CH2CCH2(g) + 3/2 H2(g)", "electronic energy, and free energy at 200, 300 and 400 °C with each gas at 1 bar, in eV": {"rev-vdW-DF2": [3.36, 0.15, -0.41, -0.97], "r²SCAN+rVV10": [3.78, 0.56, 0.01, -0.55], "optB88-vdW": [3.25, 0.03, -0.53, -1.08], "RPBE": [2.78, -0.44, -1.0, -1.55]}, "agreement": "The functionals disagree on the sign at 300 °C, where they differ by up to 1.01 eV, or 207% of its mean size.", "by_other_methods": {"about": "Enthalpy at 298 K, partly from measurement. The gases and the solid's free atoms are in each method, in Gaussians, with rev-vdW-DF2's vibrations. The atoms condense by their elements' measured enthalpies of sublimation (CRC Handbook, 2000), and a compound forms from its elements in rev-vdW-DF2. It has no spin–orbit coupling, whose lowering of a heavy atom would put deposition further downhill. No rate or simulation uses it. Against the tabulated enthalpies of 12 reductions of gaseous halides and oxides by H₂, the mean absolute error was 0.46 eV (20% of the mean size) in ωB97M-V, 0.55 (23%) in ωB97M(2) and 0.35 (15%) in CCSD(T). So ωB97M-V missed our pass mark (0.5 eV and 15%). On the 26 reactions by which the slabs' methods were checked, the mean absolute error was 0.72 eV (21% of the mean size) in ωB97M-V, 0.85 (25%) in ωB97M(2) and 0.32 (9.4%) in CCSD(T). On the 3 that burn ligands, the mean absolute error was 1.68 eV (2.7% of the mean size) in ωB97M-V, 1.68 (2.7%) in ωB97M(2) and 0.32 (2.1%) in CCSD(T) (on the 1 that gave a value). No scored case had Rh or Ir.", "enthalpy_at_25_°C_eV": {"CCSD(T)": 3.56, "ωB97M-V": 3.21, "ωB97M(2)": 4.23}}}, "doses": [{"dose": "Ir(CH2CHCH2)3", "sum": "Ir(CH2CHCH2)3(g) → Ir(s) + 3 CH2CCH2(g) + 3/2 H2(g)", "steps": [{"step": "Ir(CH2CHCH2)3(g) → Ir(CH2CHCH2)3*", "rev-vdW-DF2": [-5.52, 0.0, 3.7, 3.6, 3.6], "r²SCAN+rVV10": [-6.32, 0.0, 3.7, 3.6, 3.6], "optB88-vdW": [-5.32, 0.0, 3.7, 3.6, 3.6], "RPBE": [-2.86, 0.0, 3.7, 3.6, 3.6]}, {"step": "Ir(CH2CHCH2)3* → Ir(CH2CHCH2)2* + CH2CHCH2*", "rev-vdW-DF2": [-1.44, 0.21, 11.0, 11.4, 11.6], "r²SCAN+rVV10": [-1.48, 0.23, 10.7, 11.1, 11.4], "optB88-vdW": [-1.48, 0.19, 11.1, 11.5, 11.7], "RPBE": [-1.72, 0.16, 11.5, 11.8, 12.0], "bonds_at_the_saddle": "Ir–C 2.38 Å", "log10_prefactor": 13.2}, {"step": "Ir(CH2CHCH2)2* → Ir(CH2CHCH2)(CH2CCH2)* + H*", "times": "3", "rev-vdW-DF2": [-0.38, 0.6, 7.7, 8.7, 9.3], "r²SCAN+rVV10": [-0.5, 0.57, 8.0, 8.9, 9.6], "optB88-vdW": [-0.27, 0.66, 7.0, 8.1, 8.9], "RPBE": [-0.34, 0.58, 7.9, 8.8, 9.5], "bonds_at_the_saddle": "C–H 1.47 Å", "log10_prefactor": 14.0}, {"step": "Ir(CH2CHCH2)(CH2CCH2)* → Ir(CH2CHCH2)* + CH2CCH2*", "times": "3", "rev-vdW-DF2": [-0.18, 0.76, 5.1, 6.5, 7.5], "r²SCAN+rVV10": [-0.16, 0.8, 4.7, 6.2, 7.3], "optB88-vdW": [-0.22, 0.72, 5.5, 6.9, 7.8], "RPBE": [-0.39, 0.75, 5.3, 6.7, 7.7], "bonds_at_the_saddle": "Ir–C 3.09 Å", "log10_prefactor": 13.2}, {"step": "Ir(CH2CHCH2)* → Ir(CH2CHCH)* + H*", "rev-vdW-DF2": [-0.33, 0.49, 9.0, 9.7, 10.2], "r²SCAN+rVV10": [-0.41, 0.44, 9.6, 10.2, 10.6], "optB88-vdW": [-0.26, 0.56, 8.4, 9.2, 9.7], "RPBE": [-0.16, 0.68, 7.1, 8.1, 8.8], "bonds_at_the_saddle": "C–H 1.59 Å", "log10_prefactor": 14.1}, {"step": "Ir(CH2CHCH2)* + CH2CHCH2* → Ir(CH2CHCH2)2*", "rev-vdW-DF2": [0.7, 0.95, 2.8, 4.5, 5.6], "r²SCAN+rVV10": [0.77, 0.95, 2.8, 4.5, 5.6], "optB88-vdW": [0.69, 1.0, 2.3, 4.0, 5.3], "RPBE": [0.97, 1.24, -0.3, 1.9, 3.4], "bonds_at_the_saddle": "Ir–C 2.45 Å", "log10_prefactor": 12.8}, {"step": "Ir(CH2CHCH)* → Ir* + CH2CHCH*", "rev-vdW-DF2": [0.03, 0.76, 4.9, 6.3, 7.3], "r²SCAN+rVV10": [0.01, 0.81, 4.4, 5.9, 6.9], "optB88-vdW": [0.03, 0.74, 5.1, 6.5, 7.5], "RPBE": [0.09, 0.78, 4.7, 6.1, 7.2], "bonds_at_the_saddle": "Ir–C 2.82 Å", "log10_prefactor": 13.0}, {"step": "Ir(CH2CHCH2)* + CH2CHCH* → Ir(CH2CHCH2)(CH2CHCH)*", "rev-vdW-DF2": [0.39, 0.89, 4.0, 5.6, 6.7], "r²SCAN+rVV10": [0.39, 0.94, 3.4, 5.1, 6.3], "optB88-vdW": [0.42, 0.9, 3.9, 5.5, 6.6], "RPBE": [0.6, 1.02, 2.6, 4.4, 5.7], "bonds_at_the_saddle": "Ir–C 2.45 Å", "log10_prefactor": 13.4}, {"step": "Ir(CH2CHCH2)(CH2CHCH)* + H* → Ir(CH2CHCH2)2*", "rev-vdW-DF2": [0.4, 0.81, 4.5, 6.1, 7.2], "r²SCAN+rVV10": [0.53, 0.88, 3.8, 5.5, 6.6], "optB88-vdW": [0.29, 0.78, 4.9, 6.4, 7.4], "RPBE": [0.31, 0.78, 4.9, 6.3, 7.4], "bonds_at_the_saddle": "C–H 1.52 Å", "log10_prefactor": 13.2}, {"step": "CH2CCH2* → CH2CCH2(g)", "times": "3", "rev-vdW-DF2": [3.01, 3.01, -13.2, -7.8, -4.0], "r²SCAN+rVV10": [3.35, 3.35, -16.8, -10.8, -6.5], "optB88-vdW": [2.9, 2.9, -12.0, -6.8, -3.1], "RPBE": [2.08, 2.08, -3.3, 0.4, 2.9], "log10_prefactor": 18.7}, {"step": "2 H* → H2*, with no saddle by assumption", "times": "3/2", "note": "Many starts of H2* fell apart as they relaxed on the learned potential PET-MAD, so the simulation lets it split and rejoin with no saddle, beside any path that has one. DFT didn't test that.", "reaction_energy_eV": {"rev-vdW-DF2": 1.48, "r²SCAN+rVV10": 1.76, "optB88-vdW": 1.35, "RPBE": 1.31}}, {"step": "H2* → H2(g)", "times": "3/2", "rev-vdW-DF2": [0.06, 0.06, 11.6, 11.6, 11.5], "r²SCAN+rVV10": [0.07, 0.07, 11.5, 11.5, 11.4], "optB88-vdW": [0.07, 0.07, 11.4, 11.4, 11.4], "RPBE": [-0.02, 0.0, 12.4, 12.2, 12.1], "log10_prefactor": 12.1}, {"step": "Ir* → Ir(s)", "reaction_energy_eV": {"rev-vdW-DF2": -0.52, "r²SCAN+rVV10": -0.51, "optB88-vdW": -0.49, "RPBE": -0.47}}]}]}, "competing_reactions": {"fastest_steps_of_each_reactant_and_ligand": {"Ir(CH2CHCH2)3*": [{"step": "Ir(CH2CHCH2)3* → Ir(CH2CHCH2)2(CH2CHCH)* + H*", "rev-vdW-DF2": [-0.81, 0.16, 12.4, 12.6, 12.7], "r²SCAN+rVV10": [-0.82, 0.17, 12.3, 12.5, 12.6], "optB88-vdW": [-0.76, 0.18, 12.2, 12.4, 12.6], "RPBE": [-0.63, 0.16, 12.4, 12.5, 12.7], "bonds_at_the_saddle": "C–H 1.54 Å", "log10_prefactor": 14.0}, {"step": "Ir(CH2CHCH2)3* → Ir(CH2CHCH2)2* + CH2CHCH2*", "values": "as above"}, {"step": "Ir(CH2CHCH2)3* → Ir(CH2CHCH2)2(CH2CCH2)* + H*", "rev-vdW-DF2": [-0.86, 1.22, 1.6, 3.5, 4.9], "r²SCAN+rVV10": [-0.85, 1.19, 1.9, 3.8, 5.1], "optB88-vdW": [-0.81, 1.36, 0.1, 2.3, 3.9], "RPBE": [-0.82, 1.47, -1.1, 1.4, 3.1], "bonds_at_the_saddle": "C–H 1.54 Å", "log10_prefactor": 14.3}, {"step": "Ir(CH2CHCH2)3* → Ir(CH2CHCH2)3(g)", "rev-vdW-DF2": [5.52, 5.52, -39.9, -29.6, -22.4], "r²SCAN+rVV10": [6.32, 6.32, -48.4, -36.6, -28.4], "optB88-vdW": [5.32, 5.32, -37.8, -27.9, -20.9], "RPBE": [2.86, 2.86, -11.6, -6.2, -2.5], "log10_prefactor": 18.9}], "HCOOH*": [{"step": "HCOOH* → COOH* + H*", "rev-vdW-DF2": [-1.01, 0.1, 11.7, 11.8, 11.9], "r²SCAN+rVV10": [-1.17, 0.06, 12.1, 12.1, 12.2], "optB88-vdW": [-0.94, 0.16, 11.1, 11.3, 11.5], "RPBE": [-0.99, 0.21, 10.6, 10.9, 11.1], "bonds_at_the_saddle": "C–H 1.16 Å", "log10_prefactor": 12.7}, {"step": "HCOOH* → HCOO* + H*", "rev-vdW-DF2": [-1.2, 0.24, 11.6, 11.8, 11.9], "r²SCAN+rVV10": [-1.36, 0.28, 11.2, 11.4, 11.7], "optB88-vdW": [-1.18, 0.24, 11.6, 11.8, 12.0], "RPBE": [-1.13, 0.2, 12.0, 12.1, 12.2], "bonds_at_the_saddle": "O–H 1.57 Å", "log10_prefactor": 13.9}, {"step": "HCOOH* → HCO* + OH*", "rev-vdW-DF2": [-0.89, 0.48, 7.0, 7.8, 8.4], "r²SCAN+rVV10": [-1.03, 0.46, 7.2, 8.0, 8.5], "optB88-vdW": [-0.88, 0.47, 7.0, 7.8, 8.4], "RPBE": [-0.78, 0.7, 4.6, 5.9, 6.8], "bonds_at_the_saddle": "C–O 1.90 Å", "log10_prefactor": 12.0}, {"step": "HCOOH* → HCOOH(g)", "rev-vdW-DF2": [1.11, 1.11, 5.1, 7.1, 8.4], "r²SCAN+rVV10": [1.35, 1.35, 2.7, 5.0, 6.7], "optB88-vdW": [1.12, 1.12, 5.0, 7.0, 8.3], "RPBE": [0.47, 0.47, 12.0, 12.7, 13.1], "log10_prefactor": 16.9}], "CH2CHCH2*": [{"step": "CH2CHCH2* → CH2CHCH* + H*", "rev-vdW-DF2": [-0.09, 0.57, 7.5, 8.4, 8.9], "r²SCAN+rVV10": [-0.15, 0.55, 7.8, 8.5, 9.1], "optB88-vdW": [-0.02, 0.65, 6.7, 7.6, 8.3], "RPBE": [0.06, 0.72, 5.9, 7.0, 7.8], "bonds_at_the_saddle": "C–H 1.49 Å", "log10_prefactor": 13.3}, {"step": "CH2CHCH2* → CH2CCH2* + H*", "rev-vdW-DF2": [0.14, 0.71, 6.2, 7.2, 8.0], "r²SCAN+rVV10": [0.11, 0.71, 6.1, 7.2, 8.0], "optB88-vdW": [0.2, 0.79, 5.3, 6.6, 7.4], "RPBE": [0.24, 0.81, 5.1, 6.3, 7.3], "bonds_at_the_saddle": "C–H 1.50 Å", "log10_prefactor": 13.5}]}, "the_precursor_alone": {"about": "One dose and purge of the precursor on the clean face at 400 °C, in rev-vdW-DF2's simulation.", "gases_given_off_less_taken_up_per_nm2": {"C2H2(g)": 240, "H2(g)": 190, "Ir(CH2CHCH2)3(g)": -67, "CH2CCH2(g)": 33, "CH3CHCH2(g)": 1.0}, "left_on_each_nm2": {"C2*": 5.6}, "one_of_its_routes": "Ir(CH2CHCH2)3(g) → Ir(s) + CH2CCH2(g) + 3 C2H2(g) + 5/2 H2(g)", "steps": [{"step": "Ir(CH2CHCH2)3(g) → Ir(CH2CHCH2)3*", "values": "as above"}, {"step": "Ir(CH2CHCH2)3* → Ir(CH2CHCH2)2(CH2CHCH)* + H*", "values": "as above"}, {"step": "Ir(CH2CHCH2)2(CH2CHCH)* → Ir(CH2CHCH2)2* + CH2CHCH*", "rev-vdW-DF2": [-0.72, 0.2, 11.0, 11.4, 11.7], "r²SCAN+rVV10": [-0.81, 0.2, 11.0, 11.4, 11.7], "optB88-vdW": [-0.75, 0.18, 11.2, 11.6, 11.8], "RPBE": [-1.04, 0.14, 11.6, 11.9, 12.1], "bonds_at_the_saddle": "Ir–C 2.62 Å", "log10_prefactor": 13.2}, {"step": "Ir(CH2CHCH2)2* → Ir(CH2CHCH2)* + CH2CHCH2*", "rev-vdW-DF2": [-0.7, 0.25, 10.3, 10.7, 11.0], "r²SCAN+rVV10": [-0.77, 0.17, 11.1, 11.4, 11.6], "optB88-vdW": [-0.69, 0.31, 9.7, 10.2, 10.6], "RPBE": [-0.97, 0.27, 10.0, 10.5, 10.9], "bonds_at_the_saddle": "Ir–C 2.45 Å", "log10_prefactor": 12.9}, {"step": "Ir(CH2CHCH2)* → Ir(CH2CHCH)* + H*", "values": "as above"}, {"step": "Ir(CH2CHCH)* → Ir* + CH2CHCH*", "values": "as above"}, {"step": "CH2CHCH2* → CH2CCH2* + H*", "values": "as above"}, {"step": "CH2CHCH* → CH2CHC* + H*", "times": "2", "rev-vdW-DF2": [-0.29, 0.87, 5.2, 6.6, 7.6], "r²SCAN+rVV10": [-0.41, 0.84, 5.5, 6.8, 7.8], "optB88-vdW": [-0.14, 0.98, 4.0, 5.6, 6.8], "RPBE": [-0.08, 0.97, 4.1, 5.7, 6.8], "bonds_at_the_saddle": "C–H 1.45 Å", "log10_prefactor": 14.2}, {"step": "CH2CCH2* → CH2CCH2(g)", "values": "as above"}, {"step": "CH2CHC* → CHCHC* + H*", "rev-vdW-DF2": [-0.61, 0.2, 11.9, 12.1, 12.3], "r²SCAN+rVV10": [-0.76, 0.12, 12.8, 12.9, 12.9], "optB88-vdW": [-0.56, 0.27, 11.2, 11.6, 11.8], "RPBE": [-0.57, 0.24, 11.5, 11.8, 12.0], "bonds_at_the_saddle": "C–H 1.44 Å", "log10_prefactor": 13.9}, {"step": "CH2CHC* → CH2CC* + H*", "rev-vdW-DF2": [-0.38, 0.42, 9.7, 10.3, 10.8], "r²SCAN+rVV10": [-0.5, 0.38, 10.2, 10.7, 11.1], "optB88-vdW": [-0.31, 0.49, 9.0, 9.8, 10.3], "RPBE": [-0.38, 0.43, 9.7, 10.3, 10.7], "bonds_at_the_saddle": "C–H 1.50 Å", "log10_prefactor": 14.1}, {"step": "CHCHC* → CHC* + CH*", "rev-vdW-DF2": [-0.16, 1.4, -1.1, 1.4, 3.2], "r²SCAN+rVV10": [-0.22, 1.37, -0.8, 1.6, 3.4], "optB88-vdW": [-0.1, 1.43, -1.5, 1.1, 2.9], "RPBE": [-0.15, 1.45, -1.6, 1.0, 2.8], "bonds_at_the_saddle": "C–C 2.07 Å", "log10_prefactor": 13.7}, {"step": "CH2CC* → CHCC* + H*", "rev-vdW-DF2": [0.33, 1.15, 2.6, 4.5, 5.9], "r²SCAN+rVV10": [0.26, 1.12, 2.9, 4.8, 6.1], "optB88-vdW": [0.41, 1.24, 1.6, 3.7, 5.2], "RPBE": [0.39, 1.21, 1.9, 4.0, 5.4], "bonds_at_the_saddle": "C–H 1.47 Å", "log10_prefactor": 14.6}, {"step": "CHCC* → CHC* + C*", "rev-vdW-DF2": [-0.69, 1.08, 1.4, 3.4, 4.8], "r²SCAN+rVV10": [-0.83, 1.05, 1.8, 3.7, 5.0], "optB88-vdW": [-0.66, 1.13, 0.9, 3.0, 4.4], "RPBE": [-0.62, 1.25, -0.3, 1.9, 3.5], "bonds_at_the_saddle": "C–C 2.10 Å", "log10_prefactor": 12.9}, {"step": "CH* + C* → CHC*", "rev-vdW-DF2": [-0.23, 1.12, 1.4, 3.5, 4.9], "r²SCAN+rVV10": [-0.16, 1.18, 0.8, 3.0, 4.5], "optB88-vdW": [-0.19, 1.12, 1.4, 3.4, 4.9], "RPBE": [-0.15, 1.17, 0.9, 3.0, 4.5], "bonds_at_the_saddle": "C–C 2.28 Å", "log10_prefactor": 13.3}, {"step": "CHC* + H* → C2H2*", "times": "3", "rev-vdW-DF2": [0.36, 0.86, 3.9, 5.5, 6.6], "r²SCAN+rVV10": [0.43, 0.92, 3.3, 5.0, 6.2], "optB88-vdW": [0.29, 0.86, 3.9, 5.5, 6.6], "RPBE": [0.38, 0.87, 3.8, 5.4, 6.6], "bonds_at_the_saddle": "C–H 1.50 Å", "log10_prefactor": 13.1}, {"step": "C2H2* → C2H2(g)", "times": "3", "rev-vdW-DF2": [3.42, 3.42, -18.4, -12.2, -7.8], "r²SCAN+rVV10": [3.82, 3.82, -22.6, -15.7, -10.8], "optB88-vdW": [3.21, 3.21, -16.2, -10.4, -6.3], "RPBE": [2.56, 2.56, -9.3, -4.6, -1.4], "log10_prefactor": 17.9}, {"step": "2 H* → H2*, with no saddle by assumption", "times": "5/2", "values": "as above"}, {"step": "H2* → H2(g)", "times": "5/2", "values": "as above"}, {"step": "Ir* → Ir(s)", "values": "as above"}]}, "by_thermodynamics": {"about": "Each reactant's most favourable overall reaction by itself or with the film, whatever its rate, among the calculated solids and this network's gases, by rev-vdW-DF2's free energy at 300 °C.", "Ir(CH2CHCH2)3": {"reaction": "Ir(CH2CHCH2)3(g) → Ir(s) + 21/4 C(s) + 15/4 CH4(g)", "electronic energy, and free energy at 200, 300 and 400 °C with each gas at 1 bar, in eV": {"rev-vdW-DF2": [-5.59, -7.32, -7.64, -7.96], "r²SCAN+rVV10": [-5.74, -7.47, -7.79, -8.11], "optB88-vdW": [-5.63, -7.36, -7.69, -8.0], "RPBE": [-5.03, -6.76, -7.09, -7.4]}, "agreement": "The functionals agree on the sign at 300 °C, where they differ by up to 0.70 eV, or 9% of its mean size."}, "HCOOH": {"reaction": "HCOOH(g) → 3/4 CO2(g) + 1/4 CH4(g) + 1/2 H2O(g)", "electronic energy, and free energy at 200, 300 and 400 °C with each gas at 1 bar, in eV": {"rev-vdW-DF2": [-0.48, -0.78, -0.84, -0.9], "r²SCAN+rVV10": [-0.51, -0.81, -0.87, -0.93], "optB88-vdW": [-0.5, -0.8, -0.86, -0.92], "RPBE": [-0.62, -0.92, -0.98, -1.04]}, "agreement": "The functionals agree on the sign at 300 °C, where they differ by up to 0.14 eV, or 16% of its mean size."}}, "decomposition_in_the_gas": {"method": "Single points in Gaussian bases in our DFT code, on PBE0-D3(BJ) structures, for the single steps that a search with the learned potential OrbMol-v2 found likeliest. Saddles have transition-state theory's rates, and bonds that break without one a ceiling, from rejoining at every collision. The rates are for 10 Pa of the vapour in 100 Pa of N2, and are forward ones alone, so less is lost where the products rejoin. Surfaces, chains and routes of several steps aren't counted, and can be far faster. Against 5 measured rates of silanes' and aluminium alkyls' eliminations at high pressure, the rates were off by a mean factor of 18.1 in ωB97M-V, 19.8 in PBE0-D3(BJ) and 86.0 in r²SCAN-D4. As free-energy barriers, in ωB97M-V, 8 differences between them of over 0.2 eV (0.68 on average) were 29% off, and 100% had the right sign. So ωB97M-V missed our pass mark (tenfold, with differences under 50% off and 85% right in sign). No transition metal's rate was checked, nor the slowing at low pressure. These rates aren't in the simulation.", "Ir(CH2CHCH2)3": {"no_result": "It isn't given here."}, "HCOOH": {"fastest_at_400_°C": "HCOOH → H2O + CO", "log10 of the calculated channels' forward rate per second at 200, 300 and 400 °C": {"ωB97M-V": [-18.4, -13.1, -9.4], "PBE0-D3(BJ)": [-18.0, -12.8, -9.1], "r²SCAN-D4": [-16.7, -11.7, -8.2], "ωB97M(2)": [-18.3, -13.0, -9.3], "CCSD(T)": [-18.4, -13.1, -9.3]}}}}, "simulated_growth": {"about": "Simulated every 25 °C. Growth is the metal's atoms a nm² in the last cycle, and counts from 0.15. It's unlimited, as in chemical vapour deposition, if it's over 30 or if a dose of the precursor by itself still deposits over a quarter as much after 200 to 1,900 s of it, on the shared steps, which lack any traps or routes that this cycle's add. That deposit may then still be changing, by tenfold or more. What one reactant deposits otherwise is named at about that share, and etching is a net loss of the metal. Such rates assume an endless supply of gas. Self-limited growth needn't be saturated, since the cycle may clear the residues that stop a reactant by itself. A window is where growth is self-limited, the metal's share of the deposit is within 9 at.% of the film's, the precursor doesn't go on depositing with its residues, and no foreign solid is named. One is named only if it's favoured at the end of every dose (in unlimited growth, of the precursor's), among the elements and the incomplete set of compounds, nearly all binary, that were calculated. The face also has to hold over one atom a nm² of each of its foreign elements, even if only in whole ligands, so a solid may be favoured within a window too. Of several, the one that gains most for each of its atoms is named, though another may be more stable. All four functionals put every checked deposition from a halide, a carbonyl or RuO4 too far uphill, by about half of its enthalpy's mean size, so a lack of growth, or etching, may be false even where they agree.", "doubt": "In the model all sites are alike, and each fragment and top has the best place that was found, so on this face every site can act as the step's edge, and the terraces have no paths of their own. As the precursor lands, a ligand already lets go of much of its hold on the metal, so its binding includes that, and its first barriers aren't those of the whole molecule. Whether a search finds such a form is partly chance, and can make similar precursors' binding differ by over 2 eV. The precursor's carbon has no sink in the model's main runs, so any that stays shuts the face, and limits the growth by assumption. A lack of deposition by the precursor alone, or a window's upper end, is therefore no sign that it's stable. In the other limit, if its carbon can also become graphite with no barrier, which may be too easy, the precursor alone first goes on depositing at 50 °C in rev-vdW-DF2. Only bare C atoms and chains become graphite, so any other fragments can jam the face, and delay that by over 100 K. Growth counts as self-limited at 275 °C in r²SCAN+rVV10; 100 and 275 °C in optB88-vdW, though it's unlimited at a lower temperature. Only thresholds tell the two apart, so it may still rise in step with the dose. ", "rev-vdW-DF2": {"outcomes": {"50 to 100 °C": "unlimited growth, with solid C favoured", "125 to 225 °C": "no growth of Ir, with solid C favoured", "250 to 650 °C": "unlimited growth, with solid C favoured"}, "°C": [100, 150, 200, 250, 300, 350, 400], "Ir in a cycle": [45, 0, 0, 0.2, 2.9, 12, 68], "Ir from the precursor alone, with no sink for its carbon": [45, 0, 0, 0.055, 1.6, 8.5, 66], "Ir from the precursor alone, if its residues can form solids, and its carbon graphite, with no barrier": [45, 0, 0, 0.052, 13, 11, 72], "still_changing_in_the_last_cycle": "100 °C", "earlier_cycles_that_did_grow_where_the_last_doesn't,_if_ten_or_more": {"125 °C": 14}, "C left in broken ligands by its first dose": [9.6, 9.9, 16, 16, 13, 11, 11]}, "r²SCAN+rVV10": {"outcomes": {"50 to 250 °C": "unlimited growth, with solid C favoured", "275 °C": "self-limited growth, with solid C favoured", "300 to 650 °C": "unlimited growth, with solid C favoured"}, "°C": [100, 150, 200, 250, 300, 350, 400], "Ir in a cycle": [13, 330, 3900, 24000, 1.3, 36, 36], "Ir from the precursor alone, with no sink for its carbon": [13, 340, 3900, 0.0067, 0.67, 4.2, 29], "Ir from the precursor alone, if its residues can form solids, and its carbon graphite, with no barrier": [13, 340, 3900, 0.55, 1100, 22, 53], "still_changing_in_the_last_cycle": "75 °C", "C left in broken ligands by its first dose": [10, 10, 10, 11, 16, 13, 13]}, "optB88-vdW": {"outcomes": {"50 to 75 °C": "unlimited growth, with solid C favoured", "125 to 250 °C": "no growth of Ir, with solid C favoured", "275 °C": "self-limited growth, with solid C favoured", "300 to 650 °C": "unlimited growth, with solid C favoured"}, "°C": [100, 150, 200, 250, 300, 350, 400], "Ir in a cycle": [8.2, 0, 0, 0.12, 43, 13, 46], "Ir from the precursor alone, with no sink for its carbon": [0.028, 0, 0, 0.026, 2.8, 12, 46], "Ir from the precursor alone, if its residues can form solids, and its carbon graphite, with no barrier": [0.028, 0, 0, 0.026, 9.3, 11, 44], "still_changing_in_the_last_cycle": "50 and 100 to 125 °C", "earlier_cycles_that_did_grow_where_the_last_doesn't,_if_ten_or_more": {"125 °C": 49}, "C left in broken ligands by its first dose": [9.1, 9.0, 15, 16, 13, 11, 11]}, "RPBE": {"outcomes": {"50 to 225 °C": "no growth of Ir, with solid C favoured", "250 to 650 °C": "unlimited growth, with solid C favoured"}, "°C": [100, 150, 200, 250, 300, 350, 400], "Ir in a cycle": [0, 0, 0.017, 0.53, 2.2, 6.4, 9.1], "Ir from the precursor alone, with no sink for its carbon": [0, 0, 0, 0.21, 1.9, 6.4, 9.0], "Ir from the precursor alone, if its residues can form solids, and its carbon graphite, with no barrier": [0, 0, 0, 0.25, 4.7, 13, 70], "earlier_cycles_that_did_grow_where_the_last_doesn't,_if_ten_or_more": {"50 °C": 10, "75 °C": 15}, "C left in broken ligands by its first dose": [8.2, 9.7, 9.9, 9.7, 9.6, 10, 11], "at_225_°C_where_the_cycles_give_no_growth": {"left_on_each_nm2": {"CHCHC*": 2.5, "C2*": 0.73, "CHCC*": 0.2}, "most_limiting_step": "CHCHC* → CHC* + CH*, in the dose and purge of HCOOH. Its barrier on the bare face is 1.45 eV. Made ten times faster both ways, it raises the growth a few cycles later from 0.12 to 0.91, the most of 19 tried that pile up no residue. Over the last 20 of 200 more cycles the mean growth is 0.91 with that haste, and 0.12 without."}}, "rev-vdW-DF2, if every adsorbate crowds every other": {"50 to 650 °C": "unlimited growth, with solid C favoured"}}, "one_simulated_cycle": {"about": "Cycle 100 of rev-vdW-DF2's simulation at 50 °C, on each nm². Only the largest amounts are given.", "doses": [{"dose": "Ir(CH2CHCH2)3", "gases_given_off_less_taken_up": {"CH2CCH2(g)": 7.7, "H2(g)": 3.5, "Ir(CH2CHCH2)3(g)": -2.9, "CH3CHCH2(g)": 0.76, "CO(g)": 0.0052}, "left_after_its_purge": {"H*": 5.6, "CHCHC*": 3.6, "O*": 1.3, "CO*": 0.19, "Ir(CH2CHCH2)(CH2CCH2)*": 0.097}}, {"dose": "HCOOH", "gases_given_off_less_taken_up": {"CH2CCH2(g)": 0.23, "H2(g)": 0.053, "CH3CHCH2(g)": 0.025}, "left_after_its_purge": {"H*": 5.6, "CHCHC*": 3.6, "O*": 1.3, "CO*": 0.19}}]}, "simulated_window_up_to_400_°C": {"rev-vdW-DF2": "none", "r²SCAN+rVV10": "none", "optB88-vdW": "none", "RPBE": "none", "agreement": "No functional has one.", "rev-vdW-DF2, if every adsorbate crowds every other": "none", "self-limited growth, without the window's other conditions": {"rev-vdW-DF2": "none", "r²SCAN+rVV10": "275 °C", "optB88-vdW": "100 and 275 °C", "RPBE": "none"}}}